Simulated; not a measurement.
{"formula": "Ti6Rh5Au", "space_group": "Immm", "property": "electric field gradients and quadrupole couplings", "method": {"name": "r²SCAN", "program": "dft", "known_error": "These runs use the DFT code's usual PAW data, as the ground state did."}, "notes": ["The gradients are for atoms at rest. Vzz is the tensor's principal value of largest size. A coupling is the size of eQVzz/h, for the isotope's tabulated quadrupole moment Q (Stone, IAEA, INDC(NDS)-0833, 2021). A site's number counts its element's sites in the structure's order.", "Spin–orbit coupling is left out, which can move the gradients at and beside Au. In our tests it moved some heavy elements' by next to nothing, and Bi's in Bi₂Se₃ by over half.", "The gradients are those of the magnetic state, whose order, uneven filling of the orbitals or slight distortion can give a site a gradient or an asymmetry that the structure's symmetry forbids. Where it makes a site's atoms differ, the largest is given. An NQR line leaves out the hyperfine field of that order, which would split it."], "caution": "Some of these results are doubtful; see the notes after them.", "structure": {"cell": {"a": 4.101, "b": 7.156, "c": 12.29}, "sites": [["Ti", "4g", 0, 0.2347, 0], ["Ti", "8l", 0, 0.2572, 0.3304], ["Rh", "2b", 0, 0.5, 0.5], ["Rh", "4i", 0, 0, 0.1696], ["Rh", "4j", 0.5, 0, 0.3372], ["Au", "2c", 0.5, 0.5, 0]], "relaxed_in": "r²SCAN", "starting_structure": "a calculated one from the Alexandria database"}, "values": {"sites": {"Ti1": {"Vzz_1e21_V_per_m2": -0.42, "asymmetry": 0.1, "isotope": "49Ti", "quadrupole_coupling_size_MHz": 2.52, "highest_NQR_line_MHz": 0.539}, "Ti2": {"Vzz_1e21_V_per_m2": 0.18, "asymmetry": 0.04, "isotope": "49Ti", "quadrupole_coupling_size_MHz": 1.05, "highest_NQR_line_MHz": 0.225}, "Rh1": {"Vzz_1e21_V_per_m2": 3.38, "asymmetry": 0.3}, "Rh2": {"Vzz_1e21_V_per_m2": 3.97, "asymmetry": 0.06}, "Rh3": {"Vzz_1e21_V_per_m2": 3.1, "asymmetry": 0.2}, "Au": {"Vzz_1e21_V_per_m2": 8.01, "asymmetry": 0.15, "Vzz_axis": "along b", "isotope": "197Au", "quadrupole_coupling_size_MHz": 106, "highest_NQR_line_MHz": 53.2}}}, "ground_state": {"method": "r²SCAN", "program": "dft", "energy_above_hull_meV_per_atom": 48, "magnetic_order": "antiferromagnetic"}, "notes_on_the_results": {"notes": ["By Löwdin's projections in the DFT code, Au's d orbitals hold 9.50 electrons, and dxy + dx²−y² − (dxz + dyz)/2 − dz² is −0.01, with z along the axis of Vzz. These counts move charge from anions to cations, so they compare only between sites with like neighbours, and to about 0.03 electron. A positive imbalance makes Vzz more positive, but uneven p orbitals, which aren't counted, often outweigh it.", "The gradient at Au is less sure than the known error says. Those of linear gold(I) were 11 to 38% too small, and those of square-planar gold(III) up to 1.9 mm/s off, most of all where the measured one is near zero.", "At Ti1, Ti2, Rh1, Rh2 and Rh3, a coarser mesh of k-points may change the gradient by up to a quarter, or by 0.04 × 10²¹ V/m² where it is small.", "The remaining notes are on the crystal's structure and ground state.", "DFT often gives a metal weak moments that the real one lacks, so this one's may not be real."]}, "run_times": {"this_property": ["r²SCAN single point with electric field gradients (24 atoms, 528 k-points, spin-polarised): 3.5 min on 16 vCPUs (Intel Xeon).", "r²SCAN single point with electric field gradients on a coarser k-mesh as a check (24 atoms, 240 k-points, spin-polarised): 1.9 min on 16 vCPUs (Intel Xeon).", "r²SCAN single point (24 atoms, 240 k-points, spin-polarised): 2.1 min on 16 vCPUs (Intel Xeon).", "Together these used 2.0 vCPU-hours."]}}